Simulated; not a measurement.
{"formula": "YRhSi", "space_group": "P4/nmm", "property": "plasma frequency and Fermi velocity", "method": {"name": "r²SCAN", "program": "The DFT code and BoltzTraP2 26.3.1", "known_error": "In our tests on 28 metals, its plasma frequencies missed the measured ones by 13% in the median and were mostly too high, most of all in the magnets Fe and FeSn, at 1.7 and 2.6 times the measured."}, "notes": ["BoltzTraP2 interpolated the bands from 180 irreducible k-points. The sums over the Fermi surface are at 300 K, without spin–orbit coupling. The plasma frequency is Drude's, unscreened. All electrons are taken to have one mean free path λ, which isn't calculated. Correlations that make electrons heavier are left out.", "These are the figures of the magnetic order that is given, and can change much with that order."], "caution": "The crystal's structure or ground state is in some doubt; see the notes after the results.", "values": {"plasma_frequency_eV": 3.26, "rms_fermi_velocity_1e5_m_per_s": 4.3, "resistivity_times_mean_free_path_1e-16_ohm_m2": 21.0, "lowest_plasma_frequency_eV": 3.03, "highest_plasma_frequency_eV": 3.37, "resistivity_times_mean_free_path_along_best_axis_1e-16_ohm_m2": 19.0, "resistivity_times_mean_free_path_along_worst_axis_1e-16_ohm_m2": 26.6, "spin_polarisation_of_current_percent": 40}, "structure": {"origin_choice": 2, "cell": {"a": 4.044, "c": 6.899}, "sites": [["Y", "2c", 0.25, 0.25, 0.3297], ["Rh", "2a", 0.75, 0.25, 0], ["Si", "2c", 0.25, 0.25, 0.8016]], "relaxed_in": "r²SCAN", "starting_structure": "a calculated one from the Alexandria database"}, "ground_state": {"method": "r²SCAN", "program": "dft", "energy_above_hull_meV_per_atom": 43, "magnetic_order": "ferromagnetic", "kind_of_order_is_decided_in_this_method": false}, "notes_on_the_results": {"notes": ["The plasma frequency is 3.37 eV in the ab plane and 3.03 along c, with a root mean square of 3.26.", "The resistivity times λ is 19.0 × 10⁻¹⁶ Ω m² in the ab plane and 26.6 along c, with a harmonic mean of 21.0.", "The mean plasma frequency is 2.73 eV for the majority spin and 1.79 eV for the minority spin, which add in squares. In these sums the two spins have 0.26 and 0.16 states per eV and atom, with root-mean-square velocities of 4.57 and 3.82 × 10⁵ m/s. With one relaxation time, the current's spin polarisation is 40%, in favour of the majority spin.", "The remaining notes are on the crystal's structure and ground state.", "The crystal lies 43 meV per atom above another structure of this formula, one from the Materials Project in space group Pnma.", "The magnetic order is undecided, since a rougher run with opposed spins, which are slight within the atomic spheres, ended near or below parallel spins and wasn't followed up. DFT often gives a metal weak moments that the real one lacks, so this one's may not be real."]}, "run_times": {"this_property": ["r²SCAN single point with band energies (6 atoms, 720 k-points, bands at 75 k-points, spin-polarised): 43 s on 4 vCPUs (Intel Xeon).", "r²SCAN single point with band energies, 2 runs (6 atoms, 720 k-points, spin-polarised): 6 s (bands at 180 k-points) and 26 s (bands at 320 k-points) on 16 vCPUs (Intel Xeon).", "BoltzTraP2, band interpolation and Boltzmann transport, 2 runs (6 atoms, 8 bands): 4 s (75 irreducible k-points) and 5 s (180 irreducible k-points) on 4 vCPUs (AMD EPYC).", "Together these used 12 vCPU-minutes."]}}